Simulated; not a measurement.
{"formula": "TiWCrMn", "space_group": "F-43m", "property": "optical response and colour of a metal", "method": {"name": "r²SCAN", "program": "dft", "known_error": "In our tests on 21 metals, its reflectance near 633 nm missed the measured one by 4 percentage points in the median, but by 19 to 28 in copper, TiN and AuAl₂, and in an earlier test by 38 in VN."}, "notes": ["The spectrum is that of independent particles, without local fields or spin–orbit coupling. The free electrons' damping isn't calculated, but taken as 0.1 eV. The transitions between bands are smeared by 0.1 eV, and their lifetimes, which would smooth peaks and dips, are left out.", "A reflectance is a flat surface's at normal incidence, and the colour is that of its mirror reflection in daylight. They and ε are means over polarisations. The film is free-standing and has that mean ε, and the sunlight is AM1.5G. The sphere is far smaller than the wavelength, and a value for a range is a mean over photon energy.", "These are the figures of the magnetic order that is given, and can change much with that order. The plasma energy and colour can be far off if the moments are false.", "The lowest plasmon is taken as the first energy at which ε₁ rises through zero with an ε₂ under 2, or under 5 if that zero is sharp. The strongest peak of energy loss can lie far higher. Over 8 eV ε₁ often grazes zero, so the plasmon can be many eV wide, and another zero could have counted. Its energy hasn't been tested against measurement.", "The remaining notes are on the crystal's structure and ground state.", "r²SCAN puts the magnetic metals Cr, Fe and Co too low in energy beside many of their compounds, so one that has been made can seem unstable, most of all where that element is among its competing phases.", "r²SCAN can give a metal moments that are too large, or that the real one lacks, and can choose the wrong order."], "structure": {"cell": {"a": 5.983}, "sites": [["Ti", "4a", 0, 0, 0], ["W", "4b", 0.5, 0.5, 0.5], ["Cr", "4c", 0.25, 0.25, 0.25], ["Mn", "4d", 0.75, 0.75, 0.75]], "relaxed_in": "r²SCAN", "starting_structure": "a calculated one from the Alexandria database"}, "values": {"unscreened_plasma_energy_of_free_electrons_eV": 5.02, "lowest_plasmon_eV": 10.9, "interband_onset_eV": null, "reflectance_percent": {"450 nm": 61, "550 nm": 59, "633 nm": 57, "650 nm": 57}, "permittivity_at_633_nm": {"ε1": 15, "ε2": 33}, "interband_ε2": {"0.5 eV": 69, "0.75 eV": 27, "1 eV": 22, "1.25 eV": 19, "1.5 eV": 23, "2 eV": 33, "3 eV": 28, "5 eV": 19}, "colour_CIELAB": {"L*": 81, "a*": -1, "b*": -3, "C*": 3}, "sunlight_absorbed_by_an_opaque_piece_percent": 41, "daylight_through_a_10_nm_film_percent": 11, "absorption_of_a_small_sphere_in_water_um2_per_um3": {"400 to 700 nm": 7.3, "700 to 1350 nm": 4.4}, "mean_interband_ε2_from_800_to_2500_nm": 27}, "ground_state": {"method": "r²SCAN", "program": "dft", "energy_above_hull_meV_per_atom": 97, "magnetic_order": "ferromagnetic"}, "notes_on_the_results": {"notes": ["The mean ε₁ first rises through zero at 1.10 eV, but with an ε₂ of 21 that is too damped to count as a plasmon. The lowest zero that is sharp, or has little loss, is the plasmon at 10.90 eV.", "Up to 8 eV, the mean ε₂ of the transitions between bands has local peaks of 37 at 2.4 eV and 24 at 4.8 eV. It is already over 1 at 0.3 eV, the lowest energy that is looked at, so no onset is given. A clear window, in which it stays under 1 just above the plasmon, is looked for only where the plasmon lies under 5 eV.", "Between 0.5 and 5 eV, a small sphere of it in water absorbs with its most prominent peak at 4.04 eV, where its cross-section for each volume is 26 μm² per μm³ and ε is −1.9 + 17i. The sphere's plasmon needs ε₁ near −3.5 and a small ε₂."]}, "run_times": {"this_property": ["r²SCAN single point with independent-particle optics (4 atoms, 16×16×16 k-mesh, 66 bands, k·p interpolation between the k-points, spin-polarised): 76 s on 4 vCPUs (AMD EPYC)."]}}